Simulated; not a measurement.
{"material": "amorphous Ga₀.₉Y₀.₁O₁.₅ on 4H-SiC", "family": "amorphous insulators on GaN and silicon carbide", "design": {"channel": "4H-SiC", "host": "Ga", "guest": "Y", "share": 0.1, "nitrogen": 0}, "what": "one periodic stack of amorphous Ga₀.₉Y₀.₁O₁.₅ and 4H-SiC(0001), with two interfaces", "formula": "Ga40Y4C120H24O78Si120", "method": "Quenched from the melt with the learned potential PET-MAD, and partly relaxed in r²SCAN with the channel's inner planes held. The barriers use this stack's line-up, HSE06 edges for the channel, and dielectric-dependent PBE0 edges for the vibrating glass. The channel is two mirrored halves, whose backs are capped with hydrogen and face each other across a gap.", "check_against_measurements": {"summary": "Barriers for holes were compared with 18 photoemission values from three groups, mostly of simple oxides on GaN. A change of insulator within one group's values was 0.63 eV off, against 1.03 eV for predicting no change, but among the metal oxides alone it was hardly better than predicting no change. Barriers for electrons failed the same check (1.6 eV off, no better than no change), and oxynitrides, the interface's own dipole and the other properties are unchecked.", "properties": {"barrier for holes": {"bar": "missed, with an error in a change of 0.63 eV, where 0.5 was allowed and predicting no change gives 1.03", "least_change_taken_as_resolved": "0.65 eV"}}, "failed": {"barrier for electrons": "an error in a change of 1.63 eV, against a bar of 0.50 and 1.60 for predicting no change"}}, "caveats": ["The hybrid's gaps of these glasses can miss those of real films by about 2 eV either way. Silica's is 9.9 eV against a measured 8.9 (Afanas'ev and Stesmans, 2000), and MgO's barriers on GaN are 2.3 eV for holes and 0.1 for electrons, against a measured 1.2 and 2.8 (Supardan and colleagues, 2019)."], "caution": "Some of these results are doubtful; see the notes after them.", "quench_ps": 13.8, "barriers_ev": {"electrons": -0.858, "holes": 2.591}, "r2scan_gap_at_one_k_point_ev": 1.921, "largest_force_left_ev_angstrom": 0.038, "structure_from_learned_potential": {"lattice_angstrom": [[9.228, 5.328, 0.0], [-9.228, 5.328, 0.0], [0.0, 0.0, 45.569]], "sites_fractional": [["Si", 0.9987, 0.5044, 0.6016], ["Si", 0.1677, 0.8434, 0.6027], ["Si", 0.9991, 0.0048, 0.6001], ["Si", 0.1658, 0.3397, 0.6013], ["Si", 0.3353, 0.6748, 0.6026], ["Si", 0.3328, 0.1738, 0.6], ["Si", 0.5003, 0.5083, 0.6012], ["Si", 0.6677, 0.8385, 0.601], ["Si", 0.4995, 0.0103, 0.6027], ["Si", 0.6661, 0.3407, 0.6008], ["Si", 0.8329, 0.6701, 0.6001], ["Si", 0.8329, 0.1715, 0.6029], ["C", 0.1678, 0.6741, 0.5891], ["C", 0.3336, 0.0062, 0.5873], ["C", 0.1653, 0.1714, 0.5873], ["C", 0.3339, 0.5073, 0.588], ["C", 0.5015, 0.842, 0.5887], ["C", 0.4996, 0.3406, 0.5873], ["C", 0.6669, 0.6717, 0.5868], ["C", 0.833, 0.0049, 0.5877], ["C", 0.6669, 0.173, 0.5884], ["C", 0.8327, 0.5042, 0.5871], ["C", 0.0, 0.8375, 0.5875], ["C", 0.9985, 0.3372, 0.5878], ["Si", 0.1671, 0.6682, 0.5469], ["Si", 0.3334, 0.0006, 0.5462], ["Si", 0.1662, 0.1673, 0.546], ["Si", 0.3335, 0.5015, 0.5464], ["Si", 0.5001, 0.835, 0.5467], ["Si", 0.4999, 0.3346, 0.546], ["Si", 0.6665, 0.6673, 0.5458], ["Si", 0.8331, 0.0009, 0.5462], ["Si", 0.6666, 0.1675, 0.5466], ["Si", 0.8331, 0.5004, 0.546], ["Si", 0.0003, 0.8339, 0.5461], ["Si", 0.9994, 0.3337, 0.5465], ["C", 0.1667, 0.5, 0.5324], ["C", 0.3333, 0.8333, 0.5324], ["C", 0.1667, 1.0, 0.5324], ["C", 0.3333, 0.3333, 0.5324], ["C", 0.5, 0.6667, 0.5324], ["C", 0.5, 0.1667, 0.5324], ["C", 0.6667, 0.5, 0.5324], ["C", 0.8333, 0.8333, 0.5324], ["C", 0.6667, 1.0, 0.5324], ["C", 0.8333, 0.3333, 0.5324], ["C", 0.0, 0.6667, 0.5324], ["C", 0.0, 0.1667, 0.5324], ["Si", 0.1667, 0.5, 0.4909], ["Si", 0.3333, 0.8333, 0.4909], ["Si", 0.1667, 1.0, 0.4909], ["Si", 0.3333, 0.3333, 0.4909], ["Si", 0.5, 0.6667, 0.4909], ["Si", 0.5, 0.1667, 0.4909], ["Si", 0.6667, 0.5, 0.4909], ["Si", 0.8333, 0.8333, 0.4909], ["Si", 0.6667, 1.0, 0.4909], ["Si", 0.8333, 0.3333, 0.4909], ["Si", 0.0, 0.6667, 0.4909], ["Si", 0.0, 0.1667, 0.4909], ["C", 0.1667, 0.6667, 0.477], ["C", 0.3333, 0.0, 0.477], ["C", 0.1667, 0.1667, 0.477], ["C", 0.3333, 0.5, 0.477], ["C", 0.5, 0.8333, 0.477], ["C", 0.5, 0.3333, 0.477], ["C", 0.6667, 0.6667, 0.477], ["C", 0.8333, 0.0, 0.477], ["C", 0.6667, 0.1667, 0.477], ["C", 0.8333, 0.5, 0.477], ["C", 0.0, 0.8333, 0.477], ["C", 0.0, 0.3333, 0.477], ["Si", 0.1667, 0.6667, 0.4356], ["Si", 0.3333, 0.0, 0.4356], ["Si", 0.1667, 0.1667, 0.4356], ["Si", 0.3333, 0.5, 0.4356], ["Si", 0.5, 0.8333, 0.4356], ["Si", 0.5, 0.3333, 0.4356], ["Si", 0.6667, 0.6667, 0.4356], ["Si", 0.8333, 0.0, 0.4356], ["Si", 0.6667, 0.1667, 0.4356], ["Si", 0.8333, 0.5, 0.4356], ["Si", 0.0, 0.8333, 0.4356], ["Si", 0.0, 0.3333, 0.4356], ["C", 1.0, 0.5, 0.4219], ["C", 0.1667, 0.8333, 0.4219], ["C", 0.0, 0.0, 0.4219], ["C", 0.1667, 0.3333, 0.4219], ["C", 0.3333, 0.6667, 0.4219], ["C", 0.3333, 0.1667, 0.4219], ["C", 0.5, 0.5, 0.4219], ["C", 0.6667, 0.8333, 0.4219], ["C", 0.5, 1.0, 0.4219], ["C", 0.6667, 0.3333, 0.4219], ["C", 0.8333, 0.6667, 0.4219], ["C", 0.8333, 0.1667, 0.4219], ["Si", 1.0, 0.5, 0.3804], ["Si", 0.1667, 0.8333, 0.3804], ["Si", 0.0, 0.0, 0.3804], ["Si", 0.1667, 0.3333, 0.3804], ["Si", 0.3333, 0.6667, 0.3804], ["Si", 0.3333, 0.1667, 0.3804], ["Si", 0.5, 0.5, 0.3804], ["Si", 0.6667, 0.8333, 0.3804], ["Si", 0.5, 1.0, 0.3804], ["Si", 0.6667, 0.3333, 0.3804], ["Si", 0.8333, 0.6667, 0.3804], ["Si", 0.8333, 0.1667, 0.3804], ["C", 0.1667, 0.6667, 0.3665], ["C", 0.3333, 0.0, 0.3665], ["C", 0.1667, 0.1667, 0.3665], ["C", 0.3333, 0.5, 0.3665], ["C", 0.5, 0.8333, 0.3665], ["C", 0.5, 0.3333, 0.3665], ["C", 0.6667, 0.6667, 0.3665], ["C", 0.8333, 0.0, 0.3665], ["C", 0.6667, 0.1667, 0.3665], ["C", 0.8333, 0.5, 0.3665], ["C", 0.0, 0.8333, 0.3665], ["C", 0.0, 0.3333, 0.3665], ["H", 0.1667, 0.6667, 0.343], ["H", 0.3333, 0.0, 0.343], ["H", 0.1667, 0.1667, 0.343], ["H", 0.3333, 0.5, 0.343], ["H", 0.5, 0.8333, 0.343], ["H", 0.5, 0.3333, 0.343], ["H", 0.6667, 0.6667, 0.343], ["H", 0.8333, 0.0, 0.343], ["H", 0.6667, 0.1667, 0.343], ["H", 0.8333, 0.5, 0.343], ["H", 0.0, 0.8333, 0.343], ["H", 0.0, 0.3333, 0.343], ["Si", 0.9989, 0.4982, 0.0002], ["Si", 0.1672, 0.8287, 0.0019], ["Si", 0.004, 0.9968, 0.0004], ["Si", 0.1618, 0.3303, 0.9989], ["Si", 0.3335, 0.6671, 0.9994], ["Si", 0.3344, 0.1651, 0.9997], ["Si", 0.4968, 0.4957, 0.9992], ["Si", 0.6701, 0.832, 0.9981], ["Si", 0.503, 0.9981, 0.9985], ["Si", 0.6631, 0.3284, 0.9989], ["Si", 0.831, 0.6653, 0.0008], ["Si", 0.8328, 0.1661, 0.9998], ["C", 0.1673, 0.6638, 0.0144], ["C", 0.3348, 0.9983, 0.0134], ["C", 0.1677, 0.1669, 0.0129], ["C", 0.3296, 0.4974, 0.0128], ["C", 0.502, 0.8321, 0.0125], ["C", 0.4985, 0.3312, 0.0136], ["C", 0.6641, 0.6637, 0.0133], ["C", 0.8361, 0.9988, 0.0131], ["C", 0.6659, 0.164, 0.0136], ["C", 0.8306, 0.4973, 0.0132], ["C", 0.0001, 0.8301, 0.0148], ["C", 0.9996, 0.3321, 0.0137], ["Si", 0.167, 0.6661, 0.0555], ["Si", 0.3342, 0.0001, 0.0551], ["Si", 0.167, 0.1672, 0.0549], ["Si", 0.3323, 0.4994, 0.0548], ["Si", 0.5006, 0.8334, 0.0546], ["Si", 0.4998, 0.333, 0.0549], ["Si", 0.6661, 0.6662, 0.0549], ["Si", 0.8336, 0.9996, 0.0547], ["Si", 0.6662, 0.166, 0.0549], ["Si", 0.8324, 0.4992, 0.0549], ["Si", 0.9998, 0.8328, 0.0557], ["Si", 0.0002, 0.3332, 0.0551], ["C", 0.1667, 0.5, 0.0689], ["C", 0.3333, 0.8333, 0.0689], ["C", 0.1667, 1.0, 0.0689], ["C", 0.3333, 0.3333, 0.0689], ["C", 0.5, 0.6667, 0.0689], ["C", 0.5, 0.1667, 0.0689], ["C", 0.6667, 0.5, 0.0689], ["C", 0.8333, 0.8333, 0.0689], ["C", 0.6667, 1.0, 0.0689], ["C", 0.8333, 0.3333, 0.0689], ["C", 0.0, 0.6667, 0.0689], ["C", 0.0, 0.1667, 0.0689], ["Si", 0.1667, 0.5, 0.1105], ["Si", 0.3333, 0.8333, 0.1105], ["Si", 0.1667, 1.0, 0.1105], ["Si", 0.3333, 0.3333, 0.1105], ["Si", 0.5, 0.6667, 0.1105], ["Si", 0.5, 0.1667, 0.1105], ["Si", 0.6667, 0.5, 0.1105], ["Si", 0.8333, 0.8333, 0.1105], ["Si", 0.6667, 1.0, 0.1105], ["Si", 0.8333, 0.3333, 0.1105], ["Si", 0.0, 0.6667, 0.1105], ["Si", 0.0, 0.1667, 0.1105], ["C", 0.1667, 0.6667, 0.1243], ["C", 0.3333, 0.0, 0.1243], ["C", 0.1667, 0.1667, 0.1243], ["C", 0.3333, 0.5, 0.1243], ["C", 0.5, 0.8333, 0.1243], ["C", 0.5, 0.3333, 0.1243], ["C", 0.6667, 0.6667, 0.1243], ["C", 0.8333, 0.0, 0.1243], ["C", 0.6667, 0.1667, 0.1243], ["C", 0.8333, 0.5, 0.1243], ["C", 0.0, 0.8333, 0.1243], ["C", 0.0, 0.3333, 0.1243], ["Si", 0.1667, 0.6667, 0.1658], ["Si", 0.3333, 0.0, 0.1658], ["Si", 0.1667, 0.1667, 0.1658], ["Si", 0.3333, 0.5, 0.1658], ["Si", 0.5, 0.8333, 0.1658], ["Si", 0.5, 0.3333, 0.1658], ["Si", 0.6667, 0.6667, 0.1658], ["Si", 0.8333, 0.0, 0.1658], ["Si", 0.6667, 0.1667, 0.1658], ["Si", 0.8333, 0.5, 0.1658], ["Si", 0.0, 0.8333, 0.1658], ["Si", 0.0, 0.3333, 0.1658], ["C", 1.0, 0.5, 0.1795], ["C", 0.1667, 0.8333, 0.1795], ["C", 0.0, 0.0, 0.1795], ["C", 0.1667, 0.3333, 0.1795], ["C", 0.3333, 0.6667, 0.1795], ["C", 0.3333, 0.1667, 0.1795], ["C", 0.5, 0.5, 0.1795], ["C", 0.6667, 0.8333, 0.1795], ["C", 0.5, 1.0, 0.1795], ["C", 0.6667, 0.3333, 0.1795], ["C", 0.8333, 0.6667, 0.1795], ["C", 0.8333, 0.1667, 0.1795], ["Si", 1.0, 0.5, 0.221], ["Si", 0.1667, 0.8333, 0.221], ["Si", 0.0, 0.0, 0.221], ["Si", 0.1667, 0.3333, 0.221], ["Si", 0.3333, 0.6667, 0.221], ["Si", 0.3333, 0.1667, 0.221], ["Si", 0.5, 0.5, 0.221], ["Si", 0.6667, 0.8333, 0.221], ["Si", 0.5, 1.0, 0.221], ["Si", 0.6667, 0.3333, 0.221], ["Si", 0.8333, 0.6667, 0.221], ["Si", 0.8333, 0.1667, 0.221], ["C", 0.1667, 0.6667, 0.2349], ["C", 0.3333, 0.0, 0.2349], ["C", 0.1667, 0.1667, 0.2349], ["C", 0.3333, 0.5, 0.2349], ["C", 0.5, 0.8333, 0.2349], ["C", 0.5, 0.3333, 0.2349], ["C", 0.6667, 0.6667, 0.2349], ["C", 0.8333, 0.0, 0.2349], ["C", 0.6667, 0.1667, 0.2349], ["C", 0.8333, 0.5, 0.2349], ["C", 0.0, 0.8333, 0.2349], ["C", 0.0, 0.3333, 0.2349], ["H", 0.1667, 0.6667, 0.2583], ["H", 0.3333, 0.0, 0.2583], ["H", 0.1667, 0.1667, 0.2583], ["H", 0.3333, 0.5, 0.2583], ["H", 0.5, 0.8333, 0.2583], ["H", 0.5, 0.3333, 0.2583], ["H", 0.6667, 0.6667, 0.2583], ["H", 0.8333, 0.0, 0.2583], ["H", 0.6667, 0.1667, 0.2583], ["H", 0.8333, 0.5, 0.2583], ["H", 0.0, 0.8333, 0.2583], ["H", 0.0, 0.3333, 0.2583], ["O", 0.2111, 0.2796, 0.8774], ["Y", 0.9246, 0.8746, 0.8237], ["Ga", 0.2121, 0.4938, 0.8243], ["Ga", 0.26, 0.8075, 0.841], ["O", 0.0217, 0.9893, 0.9644], ["O", 0.9773, 0.8812, 0.6876], ["O", 0.4694, 0.1626, 0.84], ["O", 0.9225, 0.4454, 0.7787], ["Ga", 0.4937, 0.6689, 0.6619], ["Ga", 0.9673, 0.2047, 0.9373], ["O", 0.5117, 0.5245, 0.6377], ["O", 0.801, 0.8246, 0.7344], ["O", 0.4019, 0.0163, 0.7888], ["O", 0.3342, 0.5224, 0.6873], ["O", 0.9069, 0.6909, 0.859], ["Ga", 0.0436, 0.7349, 0.888], ["O", 0.0012, 0.5076, 0.9647], ["O", 0.5827, 0.5697, 0.7866], ["Ga", 0.6671, 0.7391, 0.7679], ["O", 0.9783, 0.688, 0.7372], ["Ga", 0.7776, 0.931, 0.8879], ["O", 0.3637, 0.5706, 0.9098], ["Ga", 0.5699, 0.2896, 0.8697], ["O", 0.5471, 0.4545, 0.8756], ["O", 0.1779, 0.9184, 0.8343], ["O", 0.8253, 0.1597, 0.638], ["Ga", 0.9747, 0.5114, 0.675], ["O", 0.8243, 0.0315, 0.6986], ["O", 0.7671, 0.903, 0.7906], ["O", 0.1742, 0.8673, 0.6386], ["O", 0.4582, 0.877, 0.8332], ["O", 0.9059, 0.0418, 0.8587], ["O", 0.1819, 0.5429, 0.7398], ["Ga", 0.8145, 0.1773, 0.6771], ["O", 0.6337, 0.013, 0.7466], ["Ga", 0.1604, 0.2054, 0.7754], ["O", 0.1684, 0.3404, 0.6361], ["Ga", 0.642, 0.3321, 0.7131], ["Ga", 0.7193, 0.6357, 0.8742], ["O", 0.5789, 0.8779, 0.888], ["Ga", 0.3332, 0.5009, 0.9467], ["O", 0.9301, 0.5602, 0.9101], ["Ga", 0.8496, 0.7056, 0.7096], ["O", 0.3528, 0.6899, 0.6385], ["O", 0.3269, 0.8653, 0.7273], ["O", 0.521, 0.8242, 0.6862], ["Ga", 0.0266, 0.2355, 0.8681], ["O", 0.4723, 0.1913, 0.7353], ["Ga", 0.4983, 0.401, 0.7665], ["O", 0.8116, 0.5172, 0.6902], ["O", 0.8362, 0.1783, 0.9646], ["O", 0.3346, 0.6655, 0.9629], ["Ga", 0.3585, 0.5497, 0.7276], ["O", 0.1017, 0.0711, 0.8047], ["O", 0.686, 0.8328, 0.9628], ["Ga", 0.1668, 0.0314, 0.6589], ["Ga", 0.1934, 0.9802, 0.9422], ["Ga", 0.0517, 0.397, 0.765], ["O", 0.7681, 0.3809, 0.8613], ["Ga", 0.1663, 0.3562, 0.6747], ["O", 0.624, 0.247, 0.9065], ["Ga", 0.8456, 0.8486, 0.9417], ["O", 0.9962, 0.9957, 0.6368], ["O", 0.3323, 0.1515, 0.9632], ["O", 0.0374, 0.3759, 0.843], ["O", 0.6736, 0.8297, 0.6373], ["O", 0.1542, 0.1805, 0.6874], ["Ga", 0.644, 0.8836, 0.7178], ["Ga", 0.3662, 0.457, 0.8794], ["Ga", 0.4978, 0.1887, 0.66], ["O", 0.4918, 0.0262, 0.6388], ["O", 0.1328, 0.6709, 0.6888], ["Ga", 0.5276, 0.771, 0.852], ["O", 0.7545, 0.7563, 0.9057], ["Ga", 0.8269, 0.3658, 0.8995], ["O", 0.6939, 0.7609, 0.8489], ["O", 0.7275, 0.1584, 0.8051], ["O", 0.8259, 0.6686, 0.6365], ["Ga", 0.8567, 0.5688, 0.7665], ["O", 0.4781, 0.4851, 0.9637], ["O", 0.5179, 0.3474, 0.6852], ["O", 0.519, 0.7144, 0.7411], ["O", 0.3557, 0.2548, 0.7886], ["O", 0.8966, 0.025, 0.9203], ["O", 0.9672, 0.1956, 0.7603], ["Y", 0.3367, 0.8535, 0.6731], ["O", 0.3321, 0.176, 0.636], ["Ga", 0.1544, 0.6983, 0.7287], ["O", 0.6463, 0.3153, 0.9637], ["Ga", 0.2896, 0.0866, 0.812], ["O", 0.3641, 0.3816, 0.7367], ["Ga", 0.9873, 0.0295, 0.7148], ["O", 0.3537, 0.0107, 0.9193], ["O", 0.1626, 0.8159, 0.9655], ["Ga", 0.7802, 0.0741, 0.7767], ["Y", 0.4031, 0.8244, 0.9208], ["O", 0.0367, 0.8362, 0.9203], ["O", 0.9486, 0.2888, 0.9028], ["O", 0.1646, 0.6389, 0.8196], ["O", 0.6887, 0.678, 0.6825], ["Ga", 0.511, 0.1609, 0.9414], ["Ga", 0.5452, 0.0664, 0.8176], ["O", 0.8422, 0.6811, 0.9642], ["Ga", 0.3154, 0.1984, 0.7145], ["O", 0.8808, 0.6644, 0.8004], ["Ga", 0.9828, 0.6506, 0.9467], ["O", 0.5042, 0.9964, 0.9623], ["O", 0.6531, 0.3483, 0.637], ["O", 0.32, 0.0585, 0.685], ["O", 0.1549, 0.3327, 0.9607], ["O", 0.988, 0.5031, 0.6364], ["O", 0.1453, 0.0948, 0.7402], ["O", 0.2242, 0.7581, 0.8814], ["O", 0.9904, 0.3486, 0.6872], ["O", 0.6831, 0.4553, 0.7459], ["Ga", 0.8327, 0.8326, 0.6564], ["O", 0.1944, 0.3979, 0.7891], ["Ga", 0.6603, 0.5076, 0.6606], ["Ga", 0.4549, 0.0178, 0.75], ["Y", 0.9232, 0.5053, 0.8266], ["O", 0.6592, 0.1985, 0.6887], ["O", 0.3783, 0.5771, 0.8476]]}, "structure_after_r2scan": {"lattice_angstrom": [[9.228, 5.328, 0.0], [-9.228, 5.328, 0.0], [0.0, 0.0, 45.569]], "sites_fractional": [["Si", 0.9985, 0.5016, 0.6018], ["Si", 0.1676, 0.8398, 0.6025], ["Si", 0.9993, 0.0021, 0.6002], ["Si", 0.1658, 0.337, 0.6014], ["Si", 0.3355, 0.6719, 0.6027], ["Si", 0.3331, 0.171, 0.5998], ["Si", 0.5001, 0.5051, 0.6011], ["Si", 0.6681, 0.8358, 0.6011], ["Si", 0.4993, 0.007, 0.6026], ["Si", 0.666, 0.3379, 0.6007], ["Si", 0.8329, 0.6674, 0.6], ["Si", 0.8328, 0.1688, 0.603], ["C", 0.1677, 0.6711, 0.5893], ["C", 0.3335, 0.0034, 0.5873], ["C", 0.1655, 0.1691, 0.5874], ["C", 0.3337, 0.5046, 0.5881], ["C", 0.5017, 0.8392, 0.5889], ["C", 0.4996, 0.338, 0.5874], ["C", 0.6667, 0.6692, 0.5869], ["C", 0.8333, 0.0028, 0.5879], ["C", 0.6669, 0.1705, 0.5885], ["C", 0.8328, 0.5018, 0.5872], ["C", 0.0, 0.8351, 0.5875], ["C", 0.9985, 0.335, 0.588], ["Si", 0.1672, 0.6676, 0.5469], ["Si", 0.3333, 0.0001, 0.5462], ["Si", 0.1661, 0.1668, 0.546], ["Si", 0.3334, 0.5011, 0.5464], ["Si", 0.5003, 0.8346, 0.5467], ["Si", 0.4999, 0.3343, 0.546], ["Si", 0.6664, 0.6669, 0.5459], ["Si", 0.8332, 0.0005, 0.5463], ["Si", 0.6667, 0.1672, 0.5466], ["Si", 0.8331, 0.4999, 0.546], ["Si", 0.0002, 0.8334, 0.5461], ["Si", 0.9993, 0.3333, 0.5466], ["C", 0.1667, 0.5, 0.5324], ["C", 0.3333, 0.8333, 0.5324], ["C", 0.1667, 1.0, 0.5324], ["C", 0.3333, 0.3333, 0.5324], ["C", 0.5, 0.6667, 0.5324], ["C", 0.5, 0.1667, 0.5324], ["C", 0.6667, 0.5, 0.5324], ["C", 0.8333, 0.8333, 0.5324], ["C", 0.6667, 1.0, 0.5324], ["C", 0.8333, 0.3333, 0.5324], ["C", 0.0, 0.6667, 0.5324], ["C", 0.0, 0.1667, 0.5324], ["Si", 0.1667, 0.5, 0.4909], ["Si", 0.3333, 0.8333, 0.4909], ["Si", 0.1667, 1.0, 0.4909], ["Si", 0.3333, 0.3333, 0.4909], ["Si", 0.5, 0.6667, 0.4909], ["Si", 0.5, 0.1667, 0.4909], ["Si", 0.6667, 0.5, 0.4909], ["Si", 0.8333, 0.8333, 0.4909], ["Si", 0.6667, 1.0, 0.4909], ["Si", 0.8333, 0.3333, 0.4909], ["Si", 0.0, 0.6667, 0.4909], ["Si", 0.0, 0.1667, 0.4909], ["C", 0.1667, 0.6667, 0.477], ["C", 0.3333, 0.0, 0.477], ["C", 0.1667, 0.1667, 0.477], ["C", 0.3333, 0.5, 0.477], ["C", 0.5, 0.8333, 0.477], ["C", 0.5, 0.3333, 0.477], ["C", 0.6667, 0.6667, 0.477], ["C", 0.8333, 0.0, 0.477], ["C", 0.6667, 0.1667, 0.477], ["C", 0.8333, 0.5, 0.477], ["C", 0.0, 0.8333, 0.477], ["C", 0.0, 0.3333, 0.477], ["Si", 0.1667, 0.6667, 0.4356], ["Si", 0.3333, 0.0, 0.4356], ["Si", 0.1667, 0.1667, 0.4356], ["Si", 0.3333, 0.5, 0.4356], ["Si", 0.5, 0.8333, 0.4356], ["Si", 0.5, 0.3333, 0.4356], ["Si", 0.6667, 0.6667, 0.4356], ["Si", 0.8333, 0.0, 0.4356], ["Si", 0.6667, 0.1667, 0.4356], ["Si", 0.8333, 0.5, 0.4356], ["Si", 0.0, 0.8333, 0.4356], ["Si", 0.0, 0.3333, 0.4356], ["C", 1.0, 0.5, 0.4219], ["C", 0.1667, 0.8333, 0.4219], ["C", 0.0, 0.0, 0.4219], ["C", 0.1667, 0.3333, 0.4219], ["C", 0.3333, 0.6667, 0.4219], ["C", 0.3333, 0.1667, 0.4219], ["C", 0.5, 0.5, 0.4219], ["C", 0.6667, 0.8333, 0.4219], ["C", 0.5, 1.0, 0.4219], ["C", 0.6667, 0.3333, 0.4219], ["C", 0.8333, 0.6667, 0.4219], ["C", 0.8333, 0.1667, 0.4219], ["Si", 1.0, 0.5, 0.3804], ["Si", 0.1667, 0.8333, 0.3804], ["Si", 0.0, 0.0, 0.3804], ["Si", 0.1667, 0.3333, 0.3804], ["Si", 0.3333, 0.6667, 0.3804], ["Si", 0.3333, 0.1667, 0.3804], ["Si", 0.5, 0.5, 0.3804], ["Si", 0.6667, 0.8333, 0.3804], ["Si", 0.5, 1.0, 0.3804], ["Si", 0.6667, 0.3333, 0.3804], ["Si", 0.8333, 0.6667, 0.3804], ["Si", 0.8333, 0.1667, 0.3804], ["C", 0.1667, 0.6667, 0.3665], ["C", 0.3333, 0.0, 0.3665], ["C", 0.1667, 0.1667, 0.3665], ["C", 0.3333, 0.5, 0.3665], ["C", 0.5, 0.8333, 0.3665], ["C", 0.5, 0.3333, 0.3665], ["C", 0.6667, 0.6667, 0.3665], ["C", 0.8333, 0.0, 0.3665], ["C", 0.6667, 0.1667, 0.3665], ["C", 0.8333, 0.5, 0.3665], ["C", 0.0, 0.8333, 0.3665], ["C", 0.0, 0.3333, 0.3665], ["H", 0.1667, 0.6667, 0.343], ["H", 0.3333, 0.0, 0.343], ["H", 0.1667, 0.1667, 0.343], ["H", 0.3333, 0.5, 0.343], ["H", 0.5, 0.8333, 0.343], ["H", 0.5, 0.3333, 0.343], ["H", 0.6667, 0.6667, 0.343], ["H", 0.8333, 0.0, 0.343], ["H", 0.6667, 0.1667, 0.343], ["H", 0.8333, 0.5, 0.343], ["H", 0.0, 0.8333, 0.343], ["H", 0.0, 0.3333, 0.343], ["Si", 0.9992, 0.4966, 0.0004], ["Si", 0.1671, 0.8268, 0.0022], ["Si", 0.004, 0.9953, 0.0006], ["Si", 0.1617, 0.3282, 0.9993], ["Si", 0.3334, 0.6652, 0.9998], ["Si", 0.334, 0.1633, 0.9999], ["Si", 0.4973, 0.4941, 0.9994], ["Si", 0.6699, 0.8304, 0.9985], ["Si", 0.5026, 0.996, 0.9991], ["Si", 0.6631, 0.3271, 0.999], ["Si", 0.8312, 0.6636, 0.0012], ["Si", 0.8325, 0.1644, 1.0], ["C", 0.1674, 0.6622, 0.0145], ["C", 0.3345, 0.9967, 0.0135], ["C", 0.1678, 0.1652, 0.013], ["C", 0.33, 0.4959, 0.0129], ["C", 0.5019, 0.8302, 0.0127], ["C", 0.4986, 0.3296, 0.0136], ["C", 0.6643, 0.6622, 0.0134], ["C", 0.8361, 0.9977, 0.0131], ["C", 0.6659, 0.1627, 0.0137], ["C", 0.8309, 0.4959, 0.0132], ["C", 0.0002, 0.8288, 0.0148], ["C", 0.9994, 0.3306, 0.0137], ["Si", 0.167, 0.6657, 0.0556], ["Si", 0.3341, 0.9997, 0.0551], ["Si", 0.1669, 0.1669, 0.055], ["Si", 0.3322, 0.499, 0.0548], ["Si", 0.5006, 0.833, 0.0547], ["Si", 0.4998, 0.3326, 0.055], ["Si", 0.666, 0.6657, 0.055], ["Si", 0.8337, 0.9994, 0.0548], ["Si", 0.6663, 0.1658, 0.0549], ["Si", 0.8323, 0.4989, 0.055], ["Si", 0.9997, 0.8325, 0.0557], ["Si", 0.0001, 0.333, 0.0552], ["C", 0.1667, 0.5, 0.0689], ["C", 0.3333, 0.8333, 0.0689], ["C", 0.1667, 1.0, 0.0689], ["C", 0.3333, 0.3333, 0.0689], ["C", 0.5, 0.6667, 0.0689], ["C", 0.5, 0.1667, 0.0689], ["C", 0.6667, 0.5, 0.0689], ["C", 0.8333, 0.8333, 0.0689], ["C", 0.6667, 1.0, 0.0689], ["C", 0.8333, 0.3333, 0.0689], ["C", 0.0, 0.6667, 0.0689], ["C", 0.0, 0.1667, 0.0689], ["Si", 0.1667, 0.5, 0.1105], ["Si", 0.3333, 0.8333, 0.1105], ["Si", 0.1667, 1.0, 0.1105], ["Si", 0.3333, 0.3333, 0.1105], ["Si", 0.5, 0.6667, 0.1105], ["Si", 0.5, 0.1667, 0.1105], ["Si", 0.6667, 0.5, 0.1105], ["Si", 0.8333, 0.8333, 0.1105], ["Si", 0.6667, 1.0, 0.1105], ["Si", 0.8333, 0.3333, 0.1105], ["Si", 0.0, 0.6667, 0.1105], ["Si", 0.0, 0.1667, 0.1105], ["C", 0.1667, 0.6667, 0.1243], ["C", 0.3333, 0.0, 0.1243], ["C", 0.1667, 0.1667, 0.1243], ["C", 0.3333, 0.5, 0.1243], ["C", 0.5, 0.8333, 0.1243], ["C", 0.5, 0.3333, 0.1243], ["C", 0.6667, 0.6667, 0.1243], ["C", 0.8333, 0.0, 0.1243], ["C", 0.6667, 0.1667, 0.1243], ["C", 0.8333, 0.5, 0.1243], ["C", 0.0, 0.8333, 0.1243], ["C", 0.0, 0.3333, 0.1243], ["Si", 0.1667, 0.6667, 0.1658], ["Si", 0.3333, 0.0, 0.1658], ["Si", 0.1667, 0.1667, 0.1658], ["Si", 0.3333, 0.5, 0.1658], ["Si", 0.5, 0.8333, 0.1658], ["Si", 0.5, 0.3333, 0.1658], ["Si", 0.6667, 0.6667, 0.1658], ["Si", 0.8333, 0.0, 0.1658], ["Si", 0.6667, 0.1667, 0.1658], ["Si", 0.8333, 0.5, 0.1658], ["Si", 0.0, 0.8333, 0.1658], ["Si", 0.0, 0.3333, 0.1658], ["C", 1.0, 0.5, 0.1795], ["C", 0.1667, 0.8333, 0.1795], ["C", 0.0, 0.0, 0.1795], ["C", 0.1667, 0.3333, 0.1795], ["C", 0.3333, 0.6667, 0.1795], ["C", 0.3333, 0.1667, 0.1795], ["C", 0.5, 0.5, 0.1795], ["C", 0.6667, 0.8333, 0.1795], ["C", 0.5, 1.0, 0.1795], ["C", 0.6667, 0.3333, 0.1795], ["C", 0.8333, 0.6667, 0.1795], ["C", 0.8333, 0.1667, 0.1795], ["Si", 1.0, 0.5, 0.221], ["Si", 0.1667, 0.8333, 0.221], ["Si", 0.0, 0.0, 0.221], ["Si", 0.1667, 0.3333, 0.221], ["Si", 0.3333, 0.6667, 0.221], ["Si", 0.3333, 0.1667, 0.221], ["Si", 0.5, 0.5, 0.221], ["Si", 0.6667, 0.8333, 0.221], ["Si", 0.5, 1.0, 0.221], ["Si", 0.6667, 0.3333, 0.221], ["Si", 0.8333, 0.6667, 0.221], ["Si", 0.8333, 0.1667, 0.221], ["C", 0.1667, 0.6667, 0.2349], ["C", 0.3333, 0.0, 0.2349], ["C", 0.1667, 0.1667, 0.2349], ["C", 0.3333, 0.5, 0.2349], ["C", 0.5, 0.8333, 0.2349], ["C", 0.5, 0.3333, 0.2349], ["C", 0.6667, 0.6667, 0.2349], ["C", 0.8333, 0.0, 0.2349], ["C", 0.6667, 0.1667, 0.2349], ["C", 0.8333, 0.5, 0.2349], ["C", 0.0, 0.8333, 0.2349], ["C", 0.0, 0.3333, 0.2349], ["H", 0.1667, 0.6667, 0.2583], ["H", 0.3333, 0.0, 0.2583], ["H", 0.1667, 0.1667, 0.2583], ["H", 0.3333, 0.5, 0.2583], ["H", 0.5, 0.8333, 0.2583], ["H", 0.5, 0.3333, 0.2583], ["H", 0.6667, 0.6667, 0.2583], ["H", 0.8333, 0.0, 0.2583], ["H", 0.6667, 0.1667, 0.2583], ["H", 0.8333, 0.5, 0.2583], ["H", 0.0, 0.8333, 0.2583], ["H", 0.0, 0.3333, 0.2583], ["O", 0.2096, 0.2683, 0.8774], ["Y", 0.921, 0.8615, 0.8245], ["Ga", 0.211, 0.4822, 0.8255], ["Ga", 0.2594, 0.7964, 0.8427], ["O", 0.0214, 0.986, 0.9645], ["O", 0.9731, 0.8732, 0.6882], ["O", 0.469, 0.1538, 0.8403], ["O", 0.9216, 0.4367, 0.7798], ["Ga", 0.4938, 0.6631, 0.6619], ["Ga", 0.9688, 0.1984, 0.9383], ["O", 0.511, 0.5184, 0.6379], ["O", 0.7864, 0.8053, 0.7349], ["O", 0.4024, 0.0057, 0.7893], ["O", 0.3329, 0.5158, 0.6877], ["O", 0.9047, 0.681, 0.8598], ["Ga", 0.0417, 0.7261, 0.8888], ["O", 0.0024, 0.5052, 0.9648], ["O", 0.5793, 0.5527, 0.7868], ["Ga", 0.6587, 0.7238, 0.7689], ["O", 0.9752, 0.6792, 0.7377], ["Ga", 0.7762, 0.9222, 0.8888], ["O", 0.3628, 0.5599, 0.91], ["Ga", 0.5702, 0.2789, 0.8703], ["O", 0.5467, 0.4435, 0.8766], ["O", 0.1777, 0.9064, 0.8347], ["O", 0.8256, 0.1549, 0.6382], ["Ga", 0.9739, 0.5055, 0.6751], ["O", 0.825, 0.0256, 0.6993], ["O", 0.7637, 0.8884, 0.7913], ["O", 0.1746, 0.8616, 0.6386], ["O", 0.4566, 0.8662, 0.8346], ["O", 0.9041, 0.0312, 0.8593], ["O", 0.1773, 0.5313, 0.7404], ["Ga", 0.8138, 0.1693, 0.6772], ["O", 0.6337, 0.0025, 0.7472], ["Ga", 0.155, 0.1922, 0.7761], ["O", 0.1687, 0.3357, 0.6362], ["Ga", 0.6413, 0.3225, 0.7133], ["Ga", 0.718, 0.6259, 0.8756], ["O", 0.5775, 0.8689, 0.8892], ["Ga", 0.3332, 0.497, 0.9474], ["O", 0.9261, 0.552, 0.9108], ["Ga", 0.8465, 0.6985, 0.7102], ["O", 0.3529, 0.6854, 0.6388], ["O", 0.3239, 0.8569, 0.7277], ["O", 0.5212, 0.8152, 0.6872], ["Ga", 0.0241, 0.2246, 0.869], ["O", 0.471, 0.1802, 0.7356], ["Ga", 0.495, 0.3849, 0.7666], ["O", 0.8105, 0.5104, 0.6904], ["O", 0.8352, 0.1739, 0.9646], ["O", 0.3346, 0.6624, 0.963], ["Ga", 0.3551, 0.5392, 0.7282], ["O", 0.0984, 0.056, 0.8049], ["O", 0.6841, 0.8301, 0.9631], ["Ga", 0.1698, 0.0262, 0.6579], ["Ga", 0.1924, 0.9765, 0.9426], ["Ga", 0.0501, 0.3871, 0.7665], ["O", 0.7682, 0.3694, 0.862], ["Ga", 0.1657, 0.3523, 0.6745], ["O", 0.6236, 0.2366, 0.9071], ["Ga", 0.8428, 0.843, 0.9428], ["O", 0.9969, 0.9902, 0.6371], ["O", 0.3317, 0.1491, 0.9632], ["O", 0.0349, 0.363, 0.8433], ["O", 0.674, 0.8251, 0.6376], ["O", 0.1546, 0.1757, 0.687], ["Ga", 0.6441, 0.8703, 0.7189], ["Ga", 0.3654, 0.4451, 0.8803], ["Ga", 0.4984, 0.1824, 0.6597], ["O", 0.4907, 0.02, 0.639], ["O", 0.1318, 0.6636, 0.6893], ["Ga", 0.5249, 0.76, 0.8538], ["O", 0.7547, 0.749, 0.9066], ["Ga", 0.8263, 0.3573, 0.9008], ["O", 0.691, 0.7494, 0.85], ["O", 0.7255, 0.1445, 0.8062], ["O", 0.8259, 0.6636, 0.6365], ["Ga", 0.8547, 0.5588, 0.7672], ["O", 0.4795, 0.4835, 0.9639], ["O", 0.5177, 0.3386, 0.6856], ["O", 0.5095, 0.7035, 0.743], ["O", 0.3508, 0.2404, 0.7885], ["O", 0.895, 0.0186, 0.9207], ["O", 0.9651, 0.1857, 0.7618], ["Y", 0.3367, 0.8458, 0.6733], ["O", 0.3333, 0.1722, 0.636], ["Ga", 0.152, 0.6888, 0.7293], ["O", 0.6469, 0.3137, 0.9637], ["Ga", 0.2873, 0.0733, 0.8122], ["O", 0.3655, 0.3724, 0.7363], ["Ga", 0.9944, 0.0319, 0.7127], ["O", 0.3529, 0.0073, 0.9197], ["O", 0.1633, 0.8134, 0.9656], ["Ga", 0.7779, 0.0604, 0.7778], ["Y", 0.4047, 0.8239, 0.9228], ["O", 0.037, 0.8298, 0.9206], ["O", 0.9499, 0.282, 0.9034], ["O", 0.1642, 0.628, 0.8212], ["O", 0.6867, 0.6692, 0.6824], ["Ga", 0.5098, 0.1582, 0.9423], ["Ga", 0.5432, 0.0544, 0.8186], ["O", 0.8414, 0.6773, 0.9644], ["Ga", 0.3164, 0.1904, 0.7145], ["O", 0.8784, 0.6528, 0.8013], ["Ga", 0.983, 0.6477, 0.9472], ["O", 0.5038, 0.9939, 0.9627], ["O", 0.6531, 0.3433, 0.6371], ["O", 0.3183, 0.0513, 0.685], ["O", 0.1552, 0.3278, 0.9611], ["O", 0.9883, 0.4991, 0.6367], ["O", 0.1431, 0.0888, 0.7398], ["O", 0.2223, 0.7485, 0.8828], ["O", 0.9891, 0.3418, 0.6872], ["O", 0.6822, 0.4408, 0.7466], ["Ga", 0.8323, 0.8254, 0.6563], ["O", 0.1932, 0.3869, 0.79], ["Ga", 0.6599, 0.5007, 0.6605], ["Ga", 0.4549, 0.0068, 0.7504], ["Y", 0.9233, 0.4962, 0.8277], ["O", 0.6588, 0.1902, 0.6888], ["O", 0.3776, 0.5659, 0.8485]]}, "definitions": "The barrier for holes is the channel's valence edge less the insulator's, and that for electrons is the insulator's conduction edge less the channel's. By our own rule, the glass's valence edge passes over one filled level for every 20 anions, which in oxides usually puts it 0.2 to 0.7 eV under the highest, and with nitrogen can put it further. Its conduction edge passes over up to as many empty levels that are spread over fewer than ten atoms.", "notes_on_the_results": {"known_limit": "Against 12 measured cases on GaN and SiC, ten of this method's conduction edges were within about 0.8 eV, as often high as low. MgO's was about 3 eV too low, and that of an oxide of Al and Ti 1.5 eV too high. So a change in the barrier for electrons between insulators was no better than predicting none. "}, "run_times": ["r²SCAN and HSE06 on the channel's crystal (8 atoms): 8 s on 16 vCPUs (Intel Xeon).", "melt, quench and vibrations of the glass with PET-MAD, 6 runs (120 atoms): 2,027 to 2,249 s each on 4 vCPUs (AMD EPYC).", "r²SCAN relaxation of the glass in the DFT code, 6 runs (120 atoms): 120 to 262 s each on 16 vCPUs (AMD EPYC).", "levels of the glass in the DFT code, once with HSE06 and twice with dielectric-dependent PBE0, 6 runs (120 atoms): 415 to 576 s each on 16 vCPUs (AMD EPYC, Intel Xeon).", "melt and quench of the insulator on the channel with PET-MAD, 10 runs (290 atoms): 598 to 3,081 s each on 16 vCPUs (AMD EPYC, Intel Xeon).", "r²SCAN relaxation of the stack in the DFT code, 10 runs (386 atoms): 175 to 486 s each on 16 vCPUs (AMD EPYC, Intel Xeon)."]}